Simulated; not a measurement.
{"material": "P6/mmm YCo₅(11-21) on Im-3m W(100)", "family": "joints between two conductors", "design": {"substrate": "W", "film": "YCo5", "fit": 1}, "method": "One abrupt interface between two stoichiometric slabs in vacuum, at 0 K, with the film strained to the substrate. Indices are on the axes of each space group's standard setting. Each crystal was relaxed beforehand in r²SCAN+rVV10 in VASP. The learned potential PET-MAD ranked its faces and endings, and with D3 chose the arrangement, and but for magnetic metals and some other magnets set the film's thinning and inner displacements and each slab's far face, which DFT holds as they are. r²SCAN+rVV10 in our DFT code (PAW, 480 eV, dipole correction) relaxed up to 6 Å on each side of the interface, and the same atoms of each slab alone, for up to three pairs of endings. The values are those of the pair with the highest work of separation less the cost of its two cuts, which is the potential's less what the bare slabs gain in DFT.", "check_against_measurements": {"summary": "The works were compared with published values for 30 pairs. The 6 pairs of solid elements, whose values rest on estimated surface energies, were 0.27 J/m² off (root mean square), but the 24 of a metal on a carbide, nitride or boride, mostly measured as liquid drops and then raised by 28% (the median by which the solid metals' calculated surface energies exceed their liquids' measured surface tensions), were 1.3 J/m² too high on average, and their differences hardly beat predicting none (1.15 against 1.26 J/m²). The work functions of 41 faces, nearly all of elements, were 0.31 eV off, and 0.11 eV too low on average. Works between other compounds, and the distance, are unchecked. About a fifth of the library was added after this comparison: most of its magnets, ordered alloys and semimetals, every crystal of over 24 atoms, and those with Pr, Nd or a noble gas.", "properties": {"work of separation": {"bar": "missed, with an error in a change of 1.18 J/m², against a bar of 0.45 and 1.44 for predicting no change", "least_change_taken_as_resolved": "1.45 J/m²"}, "contact potential": {"bar": "missed, with an error in a change of 0.41 eV, against a bar of 0.30 and 0.82 for predicting no change", "least_change_taken_as_resolved": "0.45 eV"}}}, "warnings": ["r²SCAN often makes a magnetic metal's moments too large, as it may YCo₅'s.", "Nothing tests how far the two crystals would react in time, or whether this interface could be grown. Other faces, endings or oxygen contents can give very different values."], "substrate": {"formula": "W", "space_group": "Im-3m", "lattice_lengths_A": [3.159, 3.159, 3.159], "face": "(100)", "cells_in_the_ending": 1, "outer_planes_before_relaxing": "W, W at 1.6 Å", "bare_work_function_eV": 4.46}, "film": {"formula": "YCo5", "space_group": "P6/mmm", "lattice_lengths_A": [4.921, 4.921, 3.888], "face": "(11-21)", "cells_in_the_ending": 1, "outer_planes_before_relaxing": "YCo₄, Co at 1.0 Å, YCo₄ at 2.1 Å", "on_the_relaxed_bare_face": "each element's outermost atom lies at a depth of 0.0 Å for Y and 0.0 Å for Co", "note": "The lattice lengths are the unstrained crystal's, and the bare levels the strained film's.", "bare_work_function_eV": 4.03}, "fit": "1 cell of YCo₅(11-21) on 4 of W(100), with [2-1-1-3] along [001], in 39.9 Å² and 68 atoms; the film is strained by +4.8% and −2.9% in the plane and −1.1% along its normal", "values": {"work_of_separation_J_per_m2": 5.23, "shortest_distance_across_A": 2.34, "contact_potential_eV": -0.42}, "standard_errors": {}, "definitions": {"work_of_separation_J_per_m2": "The energy to part the interface into two relaxed slabs, with the film still strained.", "shortest_distance_across_A": "The shortest distance between an atom of the substrate and one of the film.", "contact_potential_eV": "The film's work function less the substrate's, on the bare faces that join."}, "search": ["the learned potential PET-MAD, with D3's dispersion, relaxed 32 placings of 2 pairs of endings, and has a work of separation of 4.86 J/m² for this one", "YCo₅ ends, before relaxing and in one cell of its face, in YCo₄, Co at 1.0 Å, YCo₄ at 2.1 Å", "the potential has no spin, and was given Ni in place of Co", "in the search, magnetic YCo₅ kept its bulk's structure throughout"], "other_endings": ["in the same DFT with YCo₅ ending in Co, YCo₄ at 1.0 Å, Co at 2.1 Å, which ranks 0.25 J/m² behind: contact potential −0.40 eV and work of separation 4.92 J/m², with a bare work function of 4.05 eV for YCo₅ and Co–W nearest across (its joined cell's furthest atom, of Co, moved 0.74 Å; less sure, for an unsettled relaxation)"], "bonding": "shortest distance across 2.34 Å (Co–W, the film's atom first); contacts within 1.17 times their covalent radii and 0.7 Å of both atoms' shortest: Co–W 37.6 per nm² at 2.34–2.98 Å, Y–W 12.5 per nm² at 2.99–3.53 Å", "magnetism": ["bulk YCo₅ is ferromagnetic, with 0.5 µB on Y (opposed) and 1.7 to 1.8 µB on Co and 7.8 µB for each formula unit, which came lowest from 10 collinear starts in VASP's r²SCAN before it was relaxed, by 117 meV for each magnetic atom; longer and non-collinear orders weren't tried, and the real crystal's may differ", "in our DFT code's spheres, which differ from VASP's, its magnetic atoms nearest the interface have 1.6 to 1.7 µB on Co, against 1.9 µB on Co at the bare face; inside the slab they have 1.8 µB on Co", "with spins started as in the bulk, the joined cell has 50.4 µB, and its parts 49.2"], "moments_of_the_structures_atoms_bohr_magnetons": [0.29, -0.05, 0.06, -0.02, 0.04, 0.0, 0.01, 0.07, 0.29, -0.05, 0.05, -0.02, 0.02, -0.0, -0.02, 0.11, 0.27, -0.05, 0.05, -0.02, 0.02, -0.0, -0.0, 0.13, 0.29, -0.05, 0.06, -0.02, 0.04, 0.0, 0.01, 0.07, 2.07, -0.25, 1.94, 1.94, 1.96, 1.96, 1.84, -0.23, 1.85, 1.85, 1.87, 1.87, 1.86, -0.24, 1.89, 1.89, 1.88, 1.88, 1.8, -0.24, 1.83, 1.83, 1.86, 1.86, 1.69, -0.21, 1.8, 1.8, 1.86, 1.86, 1.78, -0.12, 1.62, 1.62, 1.72, 1.72], "structure": {"cell_A": [[6.318, 0.0, 0.0], [0.0, 6.318, 0.0], [0.0, 0.0, 38.4]], "symbols": "W W W W W W W W W W W W W W W W W W W W W W W W W W W W W W W W Co Y Co Co Co Co Co Y Co Co Co Co Co Y Co Co Co Co Co Y Co Co Co Co Co Y Co Co Co Co Co Y Co Co Co Co", "substrate_atoms": 32, "positions_from_the_learned_potential_A": [[1.59, 1.58, 7.15], [0.0, 3.16, 8.54], [1.58, 1.58, 10.19], [0.0, 3.16, 11.74], [1.58, 1.58, 13.34], [6.32, 3.16, 14.91], [1.58, 1.59, 16.51], [6.29, 0.04, 17.87], [1.59, 4.74, 7.15], [0.0, 0.0, 8.54], [1.58, 4.74, 10.19], [0.0, 6.32, 11.74], [1.58, 4.74, 13.33], [6.31, 0.01, 14.88], [1.58, 4.74, 16.46], [0.2, 3.37, 18.24], [4.74, 1.58, 7.15], [3.16, 3.16, 8.54], [4.74, 1.58, 10.19], [3.16, 3.16, 11.74], [4.74, 1.58, 13.33], [3.17, 3.15, 14.88], [4.74, 1.58, 16.51], [2.96, 6.13, 18.2], [4.74, 4.74, 7.15], [3.16, 0.0, 8.54], [4.74, 4.74, 10.19], [3.16, 6.32, 11.74], [4.74, 4.74, 13.33], [3.16, 0.0, 14.9], [4.74, 4.74, 16.51], [3.19, 3.14, 17.87], [1.78, 4.95, 31.25], [6.07, 2.92, 30.22], [3.96, 5.03, 30.22], [1.86, 0.81, 30.22], [2.91, 2.92, 30.22], [6.07, 6.08, 30.22], [4.04, 0.89, 29.2], [2.01, 5.18, 28.17], [6.22, 0.96, 28.17], [4.11, 3.07, 28.17], [5.17, 5.18, 28.17], [2.01, 2.02, 28.17], [6.29, 3.14, 27.14], [4.26, 1.11, 26.11], [2.16, 3.22, 26.11], [0.05, 5.33, 26.11], [1.1, 1.11, 26.11], [4.26, 4.27, 26.11], [2.23, 5.4, 25.08], [0.2, 3.37, 24.05], [4.41, 5.48, 24.05], [2.31, 1.26, 24.05], [3.36, 3.37, 24.05], [0.2, 0.21, 24.05], [4.49, 1.34, 23.02], [2.46, 5.62, 22.0], [0.35, 1.41, 22.0], [4.56, 3.52, 22.0], [5.61, 5.62, 22.0], [2.46, 2.47, 22.0], [0.42, 3.59, 20.97], [4.71, 1.56, 19.94], [2.61, 3.67, 19.94], [0.5, 5.77, 19.94], [1.55, 1.56, 19.94], [4.71, 4.72, 19.94]], "relaxed_positions_A": [[1.59, 1.58, 7.15], [0.0, 3.16, 8.54], [1.58, 1.58, 10.19], [0.0, 3.16, 11.74], [1.57, 1.57, 13.33], [6.31, 3.15, 14.9], [1.56, 1.56, 16.49], [6.27, 0.02, 17.96], [1.59, 4.74, 7.15], [0.0, 0.0, 8.54], [1.58, 4.74, 10.19], [0.0, 6.32, 11.74], [1.57, 4.73, 13.34], [6.3, -0.0, 14.89], [1.56, 4.72, 16.5], [0.06, 3.22, 18.12], [4.74, 1.58, 7.15], [3.16, 3.16, 8.54], [4.74, 1.58, 10.19], [3.16, 3.16, 11.74], [4.73, 1.57, 13.34], [3.15, 3.14, 14.89], [4.72, 1.56, 16.52], [3.02, 6.18, 18.15], [4.74, 4.74, 7.15], [3.16, 0.0, 8.54], [4.74, 4.74, 10.19], [3.16, 6.32, 11.74], [4.73, 4.73, 13.33], [3.15, -0.01, 14.91], [4.72, 4.72, 16.49], [3.18, 3.11, 17.96], [1.84, 5.0, 31.14], [6.13, 2.97, 30.11], [4.02, 5.08, 30.11], [1.92, 0.87, 30.11], [2.97, 2.97, 30.11], [6.13, 6.13, 30.11], [4.1, 0.94, 29.09], [2.07, 5.23, 28.06], [6.28, 1.02, 28.06], [4.17, 3.12, 28.06], [5.22, 5.23, 28.06], [2.07, 2.07, 28.06], [6.35, 3.2, 27.03], [4.32, 1.17, 26.0], [2.22, 3.27, 26.0], [0.11, 5.38, 26.0], [1.16, 1.17, 26.0], [4.32, 4.32, 26.0], [2.29, 5.45, 24.97], [0.24, 3.4, 23.84], [4.51, 5.54, 23.98], [2.38, 1.35, 23.98], [3.41, 3.43, 23.91], [0.26, 0.25, 23.91], [4.62, 1.46, 22.93], [2.6, 5.77, 22.0], [0.6, 1.29, 21.78], [4.44, 3.76, 21.78], [5.71, 5.62, 21.85], [2.46, 2.55, 21.85], [0.29, 3.45, 20.81], [4.65, 1.49, 20.05], [2.5, 3.96, 20.03], [0.8, 5.66, 20.03], [1.57, 1.62, 19.47], [4.77, 4.73, 19.47]], "largest_force_eV_per_A": 0.061}, "run_times": ["structure search with the learned potential PET-MAD and D3 (68 atoms): 173 s on 16 vCPUs (AMD EPYC).", "r²SCAN+rVV10 relaxation of a slab in our DFT code, 8 runs (32 to 68 atoms): 57 to 4,859 s each on 16 vCPUs (AMD EPYC, Intel Xeon).", "r²SCAN+rVV10 single point of a slab in our DFT code, 2 runs (68 atoms): 437 to 453 s each on 60 vCPUs (Intel Xeon).", "r²SCAN+rVV10 single point of a slab in our DFT code, 3 runs (32 to 36 atoms): 36 to 366 s each on 16 vCPUs (AMD EPYC, Intel Xeon)."]}